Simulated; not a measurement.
{"formula": "Cs2EuP2O7", "space_group": "C2/c", "property": "band gap", "method": {"name": "HSE06, without phonons or spin–orbit coupling", "program": "our DFT code", "known_error": "In our tests on three rock-salt chalcogenides of divalent europium, HSE06's gap was 1 to 1.5 eV narrower than the measured one, and we have no test on its other compounds."}, "notes": ["With divalent europium this gap depends on the code: VASP's is usually about 0.3 eV narrower than our DFT code's.", "HSE06 with spin–orbit coupling isn't set up here for magnets.", "Coordinates of k are in the reciprocal axes of the conventional cell.", "The remaining notes are on the crystal's structure and ground state.", "r²SCAN can make the volume of a compound of divalent Eu 5% too small.", "r²SCAN puts europium's filled 4f states too high, so the real gap may be much wider than r²SCAN's.", "r²SCAN can choose the wrong magnetic order, or give one to a crystal that really has none."], "caution": "The crystal's structure or ground state is in some doubt; see the notes after the results.", "values": {"band_gap_eV": 2.9, "gap_type": "direct", "valence_top_at": "Γ", "conduction_bottom_at": "Γ", "least_direct_gap_eV": 2.9, "band_gap_with_spin_orbit_eV": null}, "structure": {"cell": {"a": 10.578, "b": 6.079, "c": 13.505, "beta": 106.43}, "sites": [["Cs", "8f", 0.144, 0.2265, 0.6665], ["Eu", "4c", 0.25, 0.25, 0], ["P", "8f", 0.0352, 0.2679, 0.3677], ["O", "4e", 0, 0.172, 0.25], ["O", "8f", 0.0975, 0.2903, 0.1098], ["O", "8f", 0.1059, 0.4868, 0.37], ["O", "8f", 0.121, 0.0854, 0.4284]], "relaxed_in": "r²SCAN", "starting_structure": "a guess, made by putting other elements into another crystal's structure, and relaxing or resizing it with learned potentials"}, "ground_state": {"method": "r²SCAN", "program": "our DFT code", "energy_above_hull_meV_per_atom": 0, "band_gap_eV": 0.79, "magnetic_order": "ferromagnetic", "kind_of_order_is_decided_in_this_method": false}, "notes_on_the_results": {"notes": ["Both edges belong to the majority spin.", "The valence bands are as high at the zone-boundary point k = (1, 0, 0), to within 0.01 eV.", "The remaining notes are on the crystal's structure and ground state.", "Learned potentials relaxed some other structures of this formula and put them higher, and DFT didn't calculate them, so one may still be lower.", "The magnetic order is undecided, since the lowest states are too close to rank with confidence.", "The gap depends on the order: in r²SCAN and on the same k-points, another state, with opposed spins and no net moment, has a gap that is 0.07 eV wider."]}, "run_times": {"this_property": ["Our DFT code, HSE06 single point with band energies (24 atoms, 24 k-points, bands at 3 k-points, spin-polarised): 84 s on 16 vCPUs (Intel Xeon)."]}}